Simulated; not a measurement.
{"step": "Ni(EtCp)2* + H* → Ni(EtCp)* + EtCpH*", "abbreviations": {"EtCpH": "1-ethylcyclopentadiene, C7H10", "EtCp": "ethylcyclopentadienyl, C7H9"}, "face": "NiSi(111)", "about": "Part of a network of reactions for the thermal atomic layer deposition of NiSi on itself. The slab was cut from the crystal at rev-vdW-DF2's lattice (a = 5.156, b = 3.364, c = 5.600 Å), and is 8.2 Å thick, with its lowest 57% of atoms held and Ni and Si outermost. In rev-vdW-DF2 it had the lowest surface energy, by only 1 to 3%, of 39 endings of 9 low-index faces that aren't polar, each in its smallest cell, at chemical potentials midway between those of the film's equilibria with its two neighbouring solids. In rev-vdW-DF2's tests of this slab with Cl, CO and an adatom, a finer k-mesh than the energies' moved an energy of adsorption by up to 0.01 eV (0.8%), a wider cell (where the site was the same) by 0.009 eV (0.7%), and more held layers by 0.03 eV (2.3%), where the percentages are of those energies' mean size.", "method": "Plane-wave PAW DFT in our DFT code. rev-vdW-DF2 made the structures and vibrations, from starts that learned potentials proposed, and r²SCAN+rVV10, optB88-vdW and RPBE are single points on those structures. optB88-vdW is close kin to rev-vdW-DF2, so their agreement shows little, and RPBE has no dispersion, so it binds large fragments too weakly. A star marks what is adsorbed. Each fragment is alone in its cell on a clean face, where a film that grows is crowded and rough. Energies are electronic, with no zero-point energy unless they say so. The slab is Ni56Si64, with its lowest 68 atoms held, in a cell of 1.54 nm² by 27.5 Å, with a dipole correction. Its k-mesh is 2×2 shifted for structures and 3×3 shifted for energies, which are extrapolated from a Gaussian smearing of 0.2 eV. Each energy had a search for lower electronic states. rev-vdW-DF2's also tested for a magnet, and the other methods have spin only where it found one. Wavenumbers are with the slab held still, so by the reduced mass the stretch of a bond to one of its atoms is too low, by up to about half where that atom is much the lighter. Reactants and products are each at their lowest found, and apart, from runs that aren't among those timed here. For a metal complex that any cycle doses, a whole silane, H2, O2, O3 and N2O, that is only among the forms in which it lands from the gas. Atoms count as bonded within 1.22 times the sum of their covalent radii plus 0.1 Å, and hollows of different stacking aren't told apart.", "search": "The learned potential PET-MAD began 64 scans, and refined the lowest. Another learned potential climbed from 32 copies of the lowest tops. DFT tried 1 of the lowest paths, and a lower one may exist. Moves between sites and conformers are taken to be faster than the step. One calculator jumped between all these structures, which is the likely cause of any warning on its trajectory's energy.", "known_errors": ["Against 15 barriers of small molecules on Ru, Rh, Ir and NiAl, derived from measurements (three are those of functionals that match molecular beams, one of them RPBE), the mean absolute error was 0.41 eV (46% of the mean size) in rev-vdW-DF2, 0.50 (55%) in r²SCAN+rVV10, 0.35 (39%) in optB88-vdW and 0.16 (18%) in RPBE. On average rev-vdW-DF2 put the 7 from the gas 0.56 eV (77%) too low, the 5 splittings on the surface 0.29 eV (31%) too low and the 3 recombinations 0.28 eV (22%) too high. In rev-vdW-DF2, 29 differences between them of over 0.2 eV (0.87 on average) were 58% off, and 86% had the right sign. So rev-vdW-DF2 missed our pass mark (0.2 eV and 25%, with differences under 50% off and 85% right in sign). RPBE met it. Trends between faces are barely tested. No measured case had a halogen, a precursor or a large ligand, or was on Mo or a silicide.", "In all 26 whole reactions that were checked against tabulated enthalpies (of metal halides, carbonyls and RuO₄), all four methods put the way from the gaseous precursor to the film too far uphill, by a mean 1.6 to 1.9 eV a molecule (47% to 57% of the mean size). Their spread doesn't show this error, and how it's shared among the steps is unknown.", "A random 162 steps were searched again on PET-MAD alone, about three times as hard and from another seed. In rev-vdW-DF2 its top was over 0.1 eV lower (about 14% of a typical barrier) in 24, and that much higher in 11. Only 10 of the lower ones were converged saddles that lead to the products, and those were at most 0.5 eV lower.", "As a test of the program alone, VASP made r²SCAN+rVV10 single points on the same structures for 1099 steps of smaller fragments without spin. Its barriers differed from our DFT code's by a mean 0.004 eV (0.6% of their mean size), and by at most 0.03."], "outcome": "On the lowest proposed path DFT couldn't converge this step's saddle, so the barrier is only an estimate, which may be too high or too low. The top is no stationary point: DFT relaxed it with its reacting coordinates held where PET-MAD's path was highest, and with springs on any other bond within the adsorbate that was about to part. Its distances from the slab were held too, as a first relaxation slid away from that point or was otherwise unsound. ", "reaction_energy_eV": {"rev-vdW-DF2": -2.36, "r²SCAN+rVV10": -2.52, "optB88-vdW": -2.23, "RPBE": -1.59, "range": "0.93 eV, 43% of their mean size (0.29 eV without RPBE)", "signs": "agree"}, "in_rev-vdW-DF2": {"apart": {"Ni(EtCp)2*": "C to 1 Si (×2)", "H*": "H to 1 Si", "Ni(EtCp)*": "Ni to 1 Ni and 3 Si", "EtCpH*": "C to 1 Si (×2); C to 1 Ni (×2)"}, "at_the_top": {"bonds_to_the_slab_Å": {"C30–Si(s)": [1.96]}, "own_bonds_Å": {"C2–C6": 1.52, "Ni1–C9": 2.12, "C6–C9": 1.5, "Ni1–C10": 2.14, "C9–C10": 1.43, "Ni1–C12": 2.13, "C10–C12": 1.43, "Ni1–C14": 2.1, "C12–C14": 1.43, "Ni1–C16": 2.07, "C9–C16": 1.45, "C14–C16": 1.43, "C18–C22": 1.52, "C22–C25": 1.48, "C25–C26": 1.37, "Ni1–C28": 1.91, "C26–C28": 1.45, "C28–H29": 1.15, "C28–C30": 1.5, "C25–C32": 1.5, "C30–C32": 1.54}, "bader_charge_e": -0.36, "bader_charges_e": {"Ni1": 0.56, "C2": 0.02, "C6": 0.07, "C9": -0.08, "C10": -0.12, "C12": -0.12, "C14": -0.12, "C16": -0.12, "C18": 0.02, "C22": 0.04, "C25": -0.02, "C26": -0.06, "C28": -0.18, "C30": -0.55, "C32": 0.02}, "work_function_eV": {"clean": 4.92, "with_it": 4.04}, "moment_of_the_cell_μB": 0.8, "largest_move_of_a_slab_atom_Å": 0.11, "wavenumbers_cm-1": "114i 36 38 51 59 73 86 94 99 108 135 147 181 188 203 234 241 245 262 269 297 331 380 413 425 430 526 562 571 608 619 708 755 757 760 776 793 805 815 836 857 865 877 883 897 963 969 973 1007 1012 1025 1029 1036 1044 1050 1055 1061 1115 1129 1178 1192 1213 1215 1232 1236 1259 1279 1286 1318 1346 1350 1354 1366 1377 1381 1385 1418 1423 1438 1446 1449 1450 1515 2514 2770 2865 2896 2896 2921 2927 2929 2934 2979 2983 2992 3002 3013 3102 3126 3130 3139 3150"}}, "notes": ["Ni(EtCp)2* is taken as it lands from the gas, with no full bond from its Ni to the slab. A form with one may be much lower, and may be the one in which it lands on another face.", "Whatever has over nine atoms other than H is in a wider cell than the rest. Each energy is taken against its own cell's clean slab."], "run_times": ["a search for a fragment's poses with the learned potential PET-MAD (153 atoms): 2,976 s on 16 vCPUs (AMD EPYC).", "a search for a step's saddles with the learned potential PET-MAD (154 atoms): 7,718 s on 16 vCPUs (AMD EPYC).", "rev-vdW-DF2 search for a saddle and its ends in our DFT code, with the learned potential PET-MAD choosing the steps (154 atoms): 42,602 s on 16 vCPUs (Intel Xeon).", "rev-vdW-DF2 relaxation of a slab in our DFT code (120 atoms): 55 s on 16 vCPUs (AMD EPYC).", "rev-vdW-DF2 single point on a slab in our DFT code, with a search for lower electronic states, 2 runs (120 atoms): 36 to 471 s each on 16 vCPUs (AMD EPYC).", "r²SCAN+rVV10 single point on a slab in our DFT code, with a search for lower electronic states (120 atoms): 214 s on 16 vCPUs (AMD EPYC).", "optB88-vdW single point on a slab in our DFT code, with a search for lower electronic states (120 atoms): 69 s on 16 vCPUs (AMD EPYC).", "RPBE single point on a slab in our DFT code, with a search for lower electronic states (120 atoms): 54 s on 16 vCPUs (AMD EPYC).", "searches for saddles and their ends with a learned potential, and not DFT (154 atoms): 36 s on one shared H100.", "rev-vdW-DF2 relaxation of a held top in our DFT code, with the learned potential PET-MAD choosing the steps (154 atoms): 588 s on 16 vCPUs (Intel Xeon).", "rev-vdW-DF2 single point on a slab in our DFT code, with a search for lower electronic states (154 atoms): 642 s on 32 vCPUs (Intel Xeon).", "r²SCAN+rVV10 single point on a slab in our DFT code, with a search for lower electronic states (154 atoms): 819 s on 32 vCPUs (Intel Xeon).", "optB88-vdW single point on a slab in our DFT code, with a search for lower electronic states (154 atoms): 457 s on 32 vCPUs (Intel Xeon).", "RPBE single point on a slab in our DFT code, with a search for lower electronic states (154 atoms): 492 s on 32 vCPUs (Intel Xeon).", "rev-vdW-DF2 force constants of an adsorbate by finite differences in our DFT code, 6 runs (154 atoms): 1,394 to 7,278 s each on 16 vCPUs (AMD EPYC, Intel Xeon)."]}